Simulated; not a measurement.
{"formula": "SnTe", "space_group": "Pm-3m", "property": "electron–phonon coupling and superconductivity", "method": {"name": "An attempt at harmonic phonons and their coupling to the electrons by linear response in PBEsol, with spin–orbit coupling", "program": "dft", "known_error": "In our tests on 11 heavy superconductors it gave 0.4 to 3.4 times the measured transition temperatures, and typically 0.8 times."}, "notes": ["The second relaxation and the linear response have no dispersion forces.", "The second relaxation has no spin–orbit coupling.", "It's in PBEsol since we don't run r²SCAN's linear response with spin–orbit coupling.", "The remaining notes are on the crystal's structure and ground state.", "A real form can lie above another if it is made at high pressure or temperature. DFT can also misrank two forms, as r²SCAN puts rutile above anatase, and hcp Co above bcc."], "structure": {"cell": {"a": 3.855}, "sites": [["Sn", "1a", 0, 0, 0], ["Te", "1b", 0.5, 0.5, 0.5]], "relaxed_in": "r²SCAN+rVV10", "starting_structure": "a calculated one from the Materials Project"}, "values": {"electron_phonon_coupling_lambda": null, "superconducting_temperature_K": null}, "ground_state": {"method": "r²SCAN+rVV10", "program": "dft", "energy_above_hull_meV_per_atom": 286, "magnetic_order": "none"}, "notes_on_the_results": {"notes": ["No value is given. In PBEsol it has an imaginary harmonic phonon, of 6.1i meV at q = (0.33, 0.33, 0) in the reciprocal axes of the cell that is given. The crystal may distort, or be held by its atoms' own motion, or the functional may be wrong. In that phonon, Te has 100% of the atoms' mean square displacement. Of the mean square motion between Te and its nearest neighbours (Sn), 33% is along the bonds and the rest across them. For the linear response, the crystal was first relaxed again in PBEsol, where its volume is 3.9% smaller.", "The remaining notes are on the crystal's structure and ground state.", "The crystal lies 286 meV per atom above another structure of this formula, a measured one (COD 4031692) in space group Fm-3m."]}, "run_times": {"this_property": ["PBEsol single point (2 atoms, 256 k-points): 2 s on 4 vCPUs (Intel Xeon).", "PBEsol relaxation, 2 runs (2 atoms): 5 s (1,458 k-points, 5 steps) and 16 s (4,000 k-points, 4 steps) on 4 vCPUs (Intel Xeon).", "PBEsol+SOC DFPT electron–phonon coupling with its ground state, Boltzmann resistivity and Eliashberg equations, stopped early after an imaginary phonon (2 atoms, 1,458 k-points, 54-point q-mesh): 2.8 min on 60 vCPUs (Intel Xeon).", "Together these used 2.8 vCPU-hours."]}}